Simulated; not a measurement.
{"formula": "YSc6S8", "space_group": "Fm-3m", "property": "plasma frequency and Fermi velocity", "method": {"name": "r²SCAN", "program": "The DFT code and BoltzTraP2 26.3.1", "known_error": "In our tests on 28 metals, its plasma frequencies missed the measured ones by 13% in the median and were mostly too high, most of all in the magnets Fe and FeSn, at 1.7 and 2.6 times the measured."}, "notes": ["BoltzTraP2 interpolated the bands from 3276 irreducible k-points. The sums over the Fermi surface are at 300 K, without spin–orbit coupling. The plasma frequency is Drude's, unscreened. All electrons are taken to have one mean free path λ, which isn't calculated. Correlations that make electrons heavier are left out."], "structure": {"cell": {"a": 10.458}, "sites": [["Y", "4a", 0, 0, 0], ["Sc", "24d", 0, 0.25, 0.25], ["S", "8c", 0.25, 0.25, 0.25], ["S", "24e", 0.2576, 0, 0]], "relaxed_in": "r²SCAN", "starting_structure": "a calculated one from the Alexandria database"}, "values": {"plasma_frequency_eV": 4.41, "rms_fermi_velocity_1e5_m_per_s": 6.04, "resistivity_times_mean_free_path_1e-16_ohm_m2": 16.2}, "ground_state": {"method": "r²SCAN", "program": "dft", "energy_above_hull_meV_per_atom": 28, "magnetic_order": "none"}, "notes_on_the_results": {"notes": ["On their own k-mesh, these sums have 0.39 states per eV and atom at the Fermi level."]}, "run_times": {"this_property": ["r²SCAN single point with band energies, 2 runs (15 atoms, 6×6×6 k-mesh): 13 s (bands at 20 k-points) and 16 s (bands at 35 k-points) on 4 vCPUs (AMD EPYC).", "r²SCAN single point with band energies, 13 runs (15 atoms, 6×6×6 k-mesh): from 9 s (bands at 73 k-points) to 48 s (bands at 1,092 k-points) on 16 vCPUs (AMD EPYC), summing to 5.9 min.", "BoltzTraP2, band interpolation and Boltzmann transport, 6 runs (15 atoms, 8 bands): from 6 s (20 irreducible k-points) to 28 s (1,240 irreducible k-points) on 4 vCPUs (AMD EPYC), summing to 67 s.", "BoltzTraP2, band interpolation and Boltzmann transport (15 atoms, 8 bands, 3,276 irreducible k-points): 2.5 min on 32 vCPUs (AMD EPYC).", "Together these used 3.0 vCPU-hours."]}}